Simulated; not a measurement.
{"formula": "Pb3Bi(PO4)3", "space_group": "Cc", "property": "relaxed structure and ground state", "method": {"name": "vdW-DF-cx", "program": "VASP 6.6.1", "in_general": "The crystal is relaxed with density functional theory in VASP, a plane-wave PAW code, using vdW-DF-cx, a nonlocal van der Waals functional, with spin. DFT starts from a learned potential's guess (PET-MAD or PET-OMat) where that lies near the starting structure, and from the starting structure too where the guess goes far. A few collinear magnetic orders are tried wherever a moment survives, and the relaxation keeps the starting symmetry unless such an order lowers it. All this is at 0 K, for perfectly ordered crystals, without zero-point energy, spin–orbit coupling or a Hubbard U. VASP gives the energies, forces and stresses, and our own optimiser moves the atoms and the cell, with the stress corrected for the finite cutoff.", "caveats": ["Spin–orbit coupling, which is left out, may narrow this gap. In our tests on 266 insulators with bismuth, pooled over methods from PBE and r²SCAN to hybrids and G₀W₀, it took 0.45 eV off the gap in the median, and up to 1.7.", "The real crystal is cubic, with Pb and Bi mixed on one site. This is an ordered model of it."]}, "values": {"volume_Å3_per_atom": 14.68, "density_g_per_cm3": 6.64, "formation_energy_eV_per_atom": -1.963, "band_gap_eV": 3.77, "least_direct_gap_eV": 3.82, "magnetic_order": "none"}, "structure": {"cell": {"a": 10.38, "b": 14.643, "c": 8.981, "beta": 125.19}, "sites": [["Pb", "4a", 0, 0.0035, 0], ["Pb", "4a", 0.0774, 0.4315, 0.8689], ["Pb", "4a", 0.1177, 0.2512, 0.2225], ["Bi", "4a", 0.3301, 0.1708, 0.8608], ["P", "4a", 0.2516, 0.3686, 0.6156], ["P", "4a", 0.3147, 0.0614, 0.4896], ["P", "4a", 0.4501, 0.3114, 0.2363], ["O", "4a", 0.047, 0.1307, 0.6865], ["O", "4a", 0.0798, 0.343, 0.4518], ["O", "4a", 0.1532, 0.0742, 0.3062], ["O", "4a", 0.2563, 0.3975, 0.784], ["O", "4a", 0.2775, 0.345, 0.1307], ["O", "4a", 0.2917, 0.0696, 0.647], ["O", "4a", 0.3067, 0.447, 0.5498], ["O", "4a", 0.354, 0.2812, 0.6626], ["O", "4a", 0.3813, 0.0372, 0.0084], ["O", "4a", 0.4369, 0.1306, 0.5125], ["O", "4a", 0.454, 0.2098, 0.1868], ["O", "4a", 0.5297, 0.3221, 0.4435]], "relaxed_in": "vdW-DF-cx", "starting_structure": "a calculated one from the Materials Project", "before_relaxation": {"space_group": "Cc", "cell": {"a": 10.587, "b": 14.959, "c": 9.133, "beta": 125.32}, "sites": [["Pb", "4a", 0, 0.0028, 0], ["Pb", "4a", 0.0849, 0.427, 0.8633], ["Pb", "4a", 0.1113, 0.2498, 0.2033], ["Bi", "4a", 0.339, 0.1659, 0.8565], ["P", "4a", 0.2539, 0.3718, 0.611], ["P", "4a", 0.3186, 0.0629, 0.4808], ["P", "4a", 0.4476, 0.31, 0.2259], ["O", "4a", 0.0512, 0.1249, 0.7032], ["O", "4a", 0.0855, 0.3457, 0.4472], ["O", "4a", 0.168, 0.0782, 0.293], ["O", "4a", 0.2547, 0.4061, 0.771], ["O", "4a", 0.2728, 0.3321, 0.095], ["O", "4a", 0.2838, 0.076, 0.6251], ["O", "4a", 0.3099, 0.4476, 0.5456], ["O", "4a", 0.3568, 0.2863, 0.668], ["O", "4a", 0.3775, 0.0361, 0.0036], ["O", "4a", 0.448, 0.1262, 0.515], ["O", "4a", 0.4724, 0.2127, 0.1838], ["O", "4a", 0.4931, 0.3193, 0.42]]}}, "notes_on_the_results": {"notes": ["Relaxed Pb₃Bi(PO₄)₃: space group Cc, 38 atoms in the primitive cell, 14.68 Å³ per atom, 6.64 g/cm³", "Neighbours: Pb1, Pb2 and Pb3 have 6 O at 2.37 to 2.73 Å [more O from 3.17 Å]. Bi has 6 O at 2.23 to 2.52 Å. P1, P2 and P3 have 4 O at 1.54 to 1.57 Å. O1, O2, O6, O9 and O11 have 1 P at 1.56 to 1.57 Å, 1 Pb at 2.44 to 2.73 Å and 1 Bi at 2.23 to 2.49 Å. O3, O4, O5, O7, O10 and O12 have 1 P at 1.54 to 1.55 Å and 2 Pb at 2.37 to 2.66 Å. O8 has 1 P at 1.56 Å, 1 Pb at 2.51 Å and 1 Bi at 2.52 Å. The shortest Pb–Pb distance is 3.96 Å and Pb–Bi 3.99 Å.", "Formation energy: −1.963 eV per atom, from fcc Pb (space group Fm-3m), rhombohedral Bi (space group R-3m), black P (space group Cmce; measured enthalpies usually start from red P or else from white P, which lies higher) and O₂ molecules.", "Magnetism: no moments survive from a start with parallel spins.", "Band gap (vdW-DF-cx): 3.77 eV, indirect, from the zone-boundary point k = (1, 0, −0.5) to a point near k = (0.08, 0.46, 0.15). The least direct gap is 3.82 eV, at a point near k = (0.05, 1, −0.45). Spin–orbit coupling, which is left out, may narrow this gap. In our tests on 266 insulators with bismuth, pooled over methods from PBE and r²SCAN to hybrids and G₀W₀, it took 0.45 eV off the gap in the median, and up to 1.7. Here k is in the reciprocal axes of the conventional cell."]}, "run_times": {"this_calculation": ["The learned potential PET-MAD, first guess at the structure, which DFT may not use (38 atoms): 12 s on 4 vCPUs (Intel Xeon).", "VASP, vdW-DF-cx single point, 2 runs (38 atoms): 3.3 min (2×2×2 k-mesh, spin-polarised, light settings) and 5.7 min (36 k-points) on 32 vCPUs.", "The learned potential PET-OMat, finite-difference Hessian to precondition DFT's relaxation (38 atoms): 15 s on 4 vCPUs (Intel Xeon).", "VASP, vdW-DF-cx relaxation (38 atoms, 2×2×2 k-mesh, 8 steps): 15 min on 32 vCPUs (AMD EPYC).", "VASP, vdW-DF-cx single point with band energies (38 atoms, 3×3×3 k-mesh, bands at 99 k-points): 15 min on 32 vCPUs (AMD EPYC).", "Together these used 20 vCPU-hours."]}}